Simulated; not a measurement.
{"formula": "Rb3ThPu2S6", "space_group": "C2/m", "property": "plasma frequency and Fermi velocity", "method": {"name": "r²SCAN+rVV10", "program": "Our DFT code and BoltzTraP2 26.3.1", "known_error": "In our tests on 28 metals, its plasma frequencies missed the measured ones by 13% in the median and were mostly too high, most of all in the magnets Fe and FeSn, at 1.7 and 2.6 times the measured."}, "notes": ["BoltzTraP2 interpolated the bands from 1379 irreducible k-points. The sums over the Fermi surface are at 300 K, without spin–orbit coupling. The plasma frequency is Drude's, unscreened. All electrons are taken to have one mean free path λ, which isn't calculated. Correlations that make electrons heavier are left out.", "In reality an actinide's 5f bands are much changed by spin–orbit coupling and by correlation, which are left out, so these figures are only a rough guide wherever those bands reach the Fermi level.", "These are the figures of the magnetic order that is given, and can change much with that order.", "The remaining notes are on the crystal's structure and ground state.", "A partly filled 5f shell has several states in r²SCAN, and a calculation can end in one that is up to 0.1 eV per atom above the lowest, with another gap and another ranking of the magnetic orders. In our tests, r²SCAN's volumes for metals with moments on plutonium ran from 6% too small to 10% too large.", "The ground state's moments on plutonium are the spins alone, without the orbital moments that spin–orbit coupling brings. The real moments on plutonium, and their order, may be quite different, and in many such metals they vanish.", "r²SCAN+rVV10 can give a metal moments that are too large, or that the real one lacks, and can choose the wrong order."], "caution": "The crystal's structure or ground state is in some doubt; see the notes after the results.", "structure": {"cell": {"a": 7.231, "b": 12.592, "c": 7.973, "beta": 107.72}, "sites": [["Rb", "2a", 0, 0, 0], ["Rb", "4g", 0, 0.3309, 0], ["Th", "2d", 0, 0.5, 0.5], ["Pu", "4h", 0, 0.1666, 0.5], ["S", "4i", 0.2368, 0, 0.6981], ["S", "8j", 0.2295, 0.3363, 0.6977]], "relaxed_in": "r²SCAN+rVV10", "starting_structure": "a calculated one from the Alexandria database"}, "values": {"plasma_frequency_eV": 0.65, "rms_fermi_velocity_1e5_m_per_s": 0.83, "resistivity_times_mean_free_path_1e-16_ohm_m2": 112, "lowest_plasma_frequency_eV": 0.36, "highest_plasma_frequency_eV": 0.81, "resistivity_times_mean_free_path_along_best_axis_1e-16_ohm_m2": 66.2, "resistivity_times_mean_free_path_along_worst_axis_1e-16_ohm_m2": 423, "spin_polarisation_of_current_percent": 100}, "ground_state": {"method": "r²SCAN+rVV10", "program": "our DFT code", "energy_above_hull_meV_per_atom": 13, "magnetic_order": "ferromagnetic", "kind_of_order_is_decided_in_this_method": false}, "repeats": [{"of": "a sum over the Fermi surface", "report": ["Fermi surface at 300 K, on the structure that our DFT code relaxed, by BoltzTraP2 on VASP's bands in r²SCAN+rVV10 without spin–orbit coupling.", "The plasma frequency is 0.83 eV at 8° from a, 0.79 along b and 0.47 at 8° from the normal to the ab plane, with a root mean square of 0.71. The root-mean-square velocity is 0.94 × 10⁵ m/s.", "With one mean free path for all electrons, the resistivity times that path is 70.2 × 10⁻¹⁶ Ω m² at 4° from a, 94.6 along b and 296 at 4° from the normal to the ab plane, with a harmonic mean of 106.", "The mean plasma frequency is 0.71 eV for the majority spin and 0.00 eV for the minority spin, which add in squares. In this sum the two have 0.64 and 0.00 states per eV and atom. With one relaxation time, the current's spin polarisation is 100%, in favour of the majority spin.", "Each run chooses its own uniform k-mesh, which here has 5,184 points, so part of any difference from another run may be the mesh's.", "In reality an actinide's 5f bands are much changed by spin–orbit coupling and by correlation, which are left out, so these figures are only a rough guide wherever those bands reach the Fermi level."], "run_times": {"this_calculation": ["BoltzTraP2, band interpolation and Boltzmann transport, 4 runs (12 atoms, 9 bands): from 3 s (75 irreducible k-points) to 11 s (1,379 irreducible k-points) on 4 vCPUs, summing to 20 s."]}}], "notes_on_the_results": {"notes": ["The plasma frequency is 0.81 eV at 4° from a, 0.69 along b and 0.36 at 4° from the normal to the ab plane, with a root mean square of 0.65.", "The resistivity times λ is 66.2 × 10⁻¹⁶ Ω m² at 2° from a, 106 along b and 423 at 2° from the normal to the ab plane, with a harmonic mean of 112.", "The mean plasma frequency is 0.65 eV for the majority spin and 0.00 eV for the minority spin, which add in squares. In these sums the two spins have 0.68 and 0.00 states per eV and atom. With one relaxation time, the current's spin polarisation is 100%, in favour of the majority spin.", "The remaining notes are on the crystal's structure and ground state.", "The magnetic order is undecided, since the lowest states are too close to rank with confidence.", "The ground state's Fermi level lies about 0.1 eV above a gap of about 0.3 eV, with 1 electron between them for every 12 atoms. DFT can miss strong correlation in the 5f bands of plutonium, so the real states at the Fermi level may be quite different."]}, "run_times": {"this_property": ["Our DFT code, r²SCAN+rVV10 single point with band energies, 9 runs (12 atoms, 294 k-points, spin-polarised): from 3.5 min (bands at 75 k-points) to 11 min (bands at 320 k-points) on 16 vCPUs (Intel Xeon), summing to 47 min.", "BoltzTraP2, band interpolation and Boltzmann transport, 4 runs (12 atoms): from 2 s (9 bands, 75 irreducible k-points) to 8 s (10 bands, 1,379 irreducible k-points) on 4 vCPUs, summing to 15 s.", "Together these used 13 vCPU-hours."]}}